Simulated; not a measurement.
{"formula": "Fr2LiSbBr6", "space_group": "Fm-3m", "property": "refractive index and optical absorption", "method": {"name": "r²SCAN+rVV10 by independent particles, moved to HSE06's gap, without excitons, local fields, phonons or spin–orbit coupling", "program": "dft", "known_error": "In our tests on 54 crystals with direct gaps over 1.2 eV, it missed the refractive index measured below the gap by 3% on average, while Abbe numbers were about a quarter too high, and absorption near the edge was often only half the measured."}, "notes": ["The onsets share the error of HSE06's gap. In our tests on 31 oxides and halides of Zn, Cd, Ga, In, Ge, Sn or Sb, HSE06's gap was nearly always narrower than the measured one, by 0.55 eV on average.", "The remaining notes are on the crystal's structure and ground state.", "Nearly all the compounds of Fr from which the hull is built are copies of like elements' compounds, so a missing competing phase is likelier than usual.", "The gap of a halide in r²SCAN+rVV10 is typically 25 to 35% too narrow, by our tests."], "caution": "Some of these results are doubtful; see the notes after them.", "values": {"refractive_index_at_long_wavelengths": 2.07, "electronic_permittivity": 4.28, "refractive_index_at_589_nm": 2.19, "abbe_number": 11, "onset_of_direct_absorption_at_1_per_μm_eV": 3.46, "onset_above_band_gap_eV": 0.46, "onset_of_direct_absorption_at_10_per_μm_eV": 3.5, "direct_absorption_at_589_nm_per_μm": 0, "efficiency_of_an_ideal_solar_cell_0.5_μm_thick_by_direct_absorption_percent": 1.2}, "structure": {"cell": {"a": 11.047}, "sites": [["Fr", "8c", 0.25, 0.25, 0.25], ["Li", "4a", 0, 0, 0], ["Sb", "4b", 0.5, 0.5, 0.5], ["Br", "24e", 0.2471, 0, 0]], "relaxed_in": "r²SCAN+rVV10", "starting_structure": "a guess, made by putting other elements into another crystal's structure, with its cell estimated from like compounds, by learned potentials and a fit to DFT's volumes"}, "ground_state": {"method": "r²SCAN+rVV10", "program": "dft", "energy_above_hull_meV_per_atom": 8, "magnetic_order": "none"}, "notes_on_the_results": {"notes": ["Every transition is moved up by 0.43 eV, which makes the least direct gap 3.46 eV, as in HSE06. The band gap in HSE06 is 3.00 eV, and without phonons nothing is absorbed between the two.", "The transition across r²SCAN+rVV10's least direct gap, at L, is allowed: its Kane energy 2|p|²/m is 1.67 eV, as a mean over polarisations.", "Up to 10 eV, the mean ε₂, smoothed by 0.1 eV, has peaks of 4.0 at 3.7 eV, 5.8 at 4.2 eV, 5.0 at 5.5 eV and 5.0 at 8.4 eV.", "Sunlight (AM1.5G) offers 1.9 mA/cm² above the band gap of 3.00 eV, of which a film 500 nm thick on a mirror, with no reflection at its front, absorbs 0.5 by direct transitions. With only the radiative loss of a perfect absorber with that gap, a film's efficiency would be 1.2%. With so indirect a gap a real film also absorbs with a phonon's help, as silicon does, and could be far more efficient.", "Spin–orbit coupling, which is left out, narrows the least direct gap by 0.10 eV, and may move the onsets by as much."]}, "run_times": {"this_property": ["HSE06 single point with band energies, 2 runs (10 atoms, 3×3×3 k-mesh): 10 s (bands at 3 k-points) and 18 s (bands at 1 k-point) on 16 vCPUs (Intel Xeon).", "r²SCAN+rVV10 single point with independent-particle optics, 2 runs (10 atoms, 4×4×4 k-mesh): 19 s (1 k-point for the optics, 24 empty bands) and 2.5 min (59 empty bands, k·p interpolation between the k-points) on 4 vCPUs.", "Together these used 19 vCPU-minutes."]}}